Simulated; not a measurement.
{"formula": "LaMoO4", "space_group": "C2/c", "property": "dielectric response", "method": {"name": "PBEsol+U (U = 4.38 eV on Mo) perturbation theory, at 0 K, in its magnetic order and averaged over that order's domains", "program": "dft", "known_error": "In our tests of PBEsol on magnetic insulators, nearly all with a U, the electronic permittivity was typically 17% above the measured one (17 crystals, whose mean errors ran from 5 to 40%), and the static one typically 15% off, mostly too high, and at worst by about 43% (19, many measured at room temperature), but no tested crystal had a moment on a 4d or 5d metal."}, "notes": ["The indices and the reflectance, at normal incidence, hold well below the gap and above the vibrations, and the polarisability is by Clausius and Mossotti's relation. A single permittivity is a mean over directions, and the single index and the reflectance follow from the mean electronic permittivity. The principal indices are listed lowest first, and the birefringence is their spread.", "Tensors have x along a and y in the plane of a and b, and a Born tensor is that of the atom at its site's listed position, with a row for each direction of the field. An element's sites are numbered in the structure's order.", "The listed frequencies are harmonic, at Γ and transverse, with each degenerate set given once. Stability away from Γ wasn't calculated.", "The remaining notes are on the crystal's structure and ground state.", "The gap in r²SCAN+U may be too narrow, but a U on Mo or W can also open a gap in a crystal that is really a metal.", "r²SCAN+U can choose the wrong magnetic order, or give one to a crystal that really has none.", "A U can give moments to a compound with one d electron that really has none, as it does the metal SrVO₃, and VO₂, whose ions really pair."], "caution": "Some of these results are doubtful; see the notes after them.", "values": {"static_permittivity": 23.7, "electronic_permittivity": 5.43, "ionic_permittivity": 18.2, "refractive_index": 2.33, "principal_refractive_indices": [2.274, 2.291, 2.421], "birefringence": 0.147, "reflectance_below_the_gap": 0.159, "electronic_polarisability_Å3_per_formula_unit": 11.5, "static_permittivity_tensor": [[29.3, 0, -2.0], [0, 20.3, 0], [-2.0, 0, 21.4]], "electronic_permittivity_tensor": [[5.58, 0, -0.34], [0, 5.25, 0], [-0.34, 0, 5.45]], "born_charges_e": [{"site": "La", "mean": 4.72, "tensor": [[5.11, 0, 0.14], [0, 4.4, 0], [0.72, 0, 4.66]]}, {"site": "Mo", "mean": 5.68, "tensor": [[5.53, 0, -0.87], [0, 5.65, 0], [-1.2, 0, 5.87]]}, {"site": "O1", "mean": -2.6, "tensor": [[-3.5, 1.27, 0.5], [1.21, -2.81, -0.8], [0.36, -0.69, -1.49]]}, {"site": "O2", "mean": -2.6, "tensor": [[-1.81, 0.23, -0.13], [0.11, -2.21, -0.75], [-0.12, -0.68, -3.77]]}], "infrared_active_frequencies_cm-1": [147, 154, 157, 194, 215, 234, 250, 301, 351, 410, 459, 530, 577, 611, 748], "permittivity_that_each_adds": [2.88, 1.63, 4.87, 1.31, 0.42, 1.96, 0.08, 1.17, 0.4, 0.65, 0.11, 1.13, 0.55, 1.02, 0.05], "other_optical_frequencies_cm-1": [108, 114, 135, 182, 187, 204, 211, 272, 278, 327, 329, 366, 389, 411, 562, 590, 661, 770], "highest_polar_longitudinal_frequency_cm-1": 795}, "structure": {"cell": {"a": 7.212, "b": 11.55, "c": 5.153, "beta": 129.7}, "sites": [["La", "4e", 0, 0.1333, 0.25], ["Mo", "4e", 0, 0.5966, 0.25], ["O", "8f", 0.1382, 0.2985, 0.6447], ["O", "8f", 0.2297, 0.4655, 0.187]], "relaxed_in": "r²SCAN+U (U = 2.7 eV on Mo)", "starting_structure": "a calculated one from the Alexandria database"}, "ground_state": {"method": "r²SCAN+U", "program": "dft", "energy_above_hull_meV_per_atom": 10, "magnetic_order": "antiferromagnetic"}, "notes_on_the_results": {"notes": ["Perturbation theory here doesn't take r²SCAN+U with spin, so the crystal was relaxed again in PBEsol+U, with a U of 4.38 eV on Mo. These results are for that crystal, and the structure that is given is the one from which it began. The new cell is 2.4% smaller, and its gap on the k-mesh is 1.15 eV.", "Of the 18.2 that the ions add to the mean permittivity, 4.87 comes from the vibration at 157 cm⁻¹ (kinetic energy 44% O, 43% La and 13% Mo), 2.88 from that at 147 cm⁻¹ (71% O and 24% La) and 1.96 from that at 234 cm⁻¹ (83% O and 17% Mo). The polar vibrations' mean frequency, weighted by what each adds and taken over inverse squares, is 189 cm⁻¹.", "The lowest optical vibration's kinetic energy is 76% La and 19% Mo, and the highest one's 96% O.", "With so narrow a gap the electronic permittivity can be far off.", "The structure's symmetry forbids piezoelectricity.", "The remaining notes are on the crystal's structure and ground state.", "Learned potentials relaxed some other structures of this formula and put them higher, and DFT didn't calculate them, so one may still be lower.", "A U works against bonds between atoms of Mo or W, and favours moments in their place: in our tests with r²SCAN, it removed the pairs of MoO₂'s measured structure, and took the real La₂Mo₂O₇ from 9 to 67 meV per atom above the hull. Here such atoms have moments and lie near enough to bond, so those moments, the structure and any gap may be false, and the crystal may seem more stable than it is."]}, "run_times": {"this_property": ["PBEsol+U single point, 4 runs (24 atoms, spin-polarised): from 7 s (18 k-points, light settings) to 23 s (30 k-points) on 4 vCPUs (AMD EPYC), summing to 59 s.", "PBEsol+U single point (24 atoms, 140 k-points, spin-polarised): 36 s on 16 vCPUs (AMD EPYC).", "PBEsol+U search for the lowest filling of the orbitals, 2 runs (24 atoms, spin-polarised, light settings): 5 s (12 k-points) and 40 s (8 k-points) on 4 vCPUs (AMD EPYC).", "PBEsol+U relaxation (24 atoms, 30 k-points, spin-polarised, 12 steps): 3.6 min on 16 vCPUs (Intel Xeon).", "PBEsol+U single point with band energies, 3 runs (24 atoms, 140 k-points, spin-polarised): from 38 s (bands at 37 k-points) to 1.8 min (bands at 116 k-points) on 16 vCPUs, summing to 3.7 min.", "PBEsol+U DFPT Γ-point phonons, permittivity and Born charges with their ground state (24 atoms, 80 k-points, 320-point k-mesh for the field's response in a reduced basis, spin-polarised): 64 min on 32 vCPUs (Intel Xeon).", "Together these used 36 vCPU-hours."]}}